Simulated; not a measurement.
{"fragment": "CH3C(CH2)C(CH2)(CH3)O", "formula": "C6H10O", "face": "Ru(10-11)", "about": "Part of a network of reactions for the thermal atomic layer deposition of Ru on itself. The slab was cut from the crystal at rev-vdW-DF2's lattice (a = 2.711, c = 4.276 Å), and is 6.5 Å thick, with its lowest 50% of atoms held. In rev-vdW-DF2 its surface energy is 10% above that of the lowest face that was tried, (0001). In rev-vdW-DF2's tests of this slab with Cl, CO and an adatom, a finer k-mesh than the energies' moved an energy of adsorption by up to 0.02 eV (1.0%), a wider cell (where the site was the same) by 0.008 eV (0.4%), and more held layers by 0.09 eV (4.8%), where the percentages are of those energies' mean size.", "method": "Plane-wave PAW DFT. rev-vdW-DF2 made the structures and vibrations, from starts that learned potentials proposed, and r²SCAN+rVV10, optB88-vdW and RPBE are single points on those structures. optB88-vdW is close kin to rev-vdW-DF2, so their agreement shows little, and RPBE has no dispersion, so it binds large fragments too weakly. A star marks what is adsorbed. Each fragment is alone in its cell on a clean face, where a film that grows is crowded and rough. Energies are electronic, with no zero-point energy unless they say so. The slab is Ru56, with its lowest 28 atoms held, in a cell of 0.93 nm² by 25 Å, with a dipole correction. Its k-mesh is 2×2 shifted for structures and 3×3 for energies, which are extrapolated from a Gaussian smearing of 0.2 eV. Each energy had a search for lower electronic states. rev-vdW-DF2's also tested for a magnet, and the other methods have spin only where it found one. Free molecules and solids were relaxed in rev-vdW-DF2 too, in cells and meshes of their own, and each method has one cutoff for them and the slab. Atoms count as bonded within 1.22 times the sum of their covalent radii plus 0.1 Å, and hollows of different stacking aren't told apart. Wavenumbers are with the slab held still, so by the reduced mass the stretch of a bond to one of its atoms is too low, by up to about half where that atom is much the lighter.", "search": "The learned potential PET-MAD relaxed 112 starts, which were made by docking it at random sites. It then tried 96 changes to the lowest. Another learned potential relaxed 144 more starts. DFT relaxed 5 of the proposed structures.", "known_errors": ["Against 9 binding energies of H, O and small molecules on Ru, Rh and Ir, derived from measurements, the mean absolute error was 0.33 eV (29% of the mean size) in rev-vdW-DF2, 0.49 (43%) in r²SCAN+rVV10, 0.33 (29%) in optB88-vdW and 0.29 (25%) in RPBE. In rev-vdW-DF2, all of them were too strong. RPBE's error is mostly that of NH₃ and two alkanes, which it binds too weakly or not at all. In rev-vdW-DF2, 7 differences between them of over 0.2 eV (0.61 on average) were 25% off, and 100% had the right sign. So rev-vdW-DF2 missed our pass mark (0.2 eV and 25%, with differences under 50% off and 85% right in sign). Trends between faces are barely tested. No measured case had a halogen, a precursor or a large ligand, or was on Mo or a compound.", "A random 75 early fragments were searched again, about three times as hard and from another seed. In rev-vdW-DF2 that found a state over 0.1 eV lower (3% of a mean formation energy) in 6 of them, by at most 0.8 eV. The larger ones among them had had about 50 to 65 starts on PET-MAD, where later ones have 112."], "first_starts_that_became_something_else_on_PET-MAD": {"CH3C(CH2)O* + CH3CCH2*": 7, "CH3C(CH2)C(CH3)O* + CH2*": 6, "dmbd* + O*": 5, "cyclo[C(CH2)(CH3)C(CH3)(O)CH2]*": 3, "others": 6}, "formation_energy_eV": {"reaction": "6 CH4(g) + H2O(g) → CH3C(CH2)C(CH2)(CH3)O* + 8 H2(g)", "rev-vdW-DF2": 3.5, "r²SCAN+rVV10": 3.82, "optB88-vdW": 3.52, "RPBE": 6.39, "range": "2.89 eV, 67% of their mean size (0.32 eV without RPBE)", "signs": "agree"}, "in_rev-vdW-DF2": {"bonded": "C to 2 Ru (×2); C to 1 Ru; H to 1 Ru; O to 2 Ru", "bonds_to_the_slab_Å": {"C1–Ru(s)": [2.22, 2.4], "C4–Ru(s)": [2.19], "C10–Ru(s)": [2.13, 2.44], "H11–Ru(s)": [1.99], "O17–Ru(s)": [2.0, 2.29]}, "own_bonds_Å": {"C1–C4": 1.45, "C4–C5": 1.52, "C4–C9": 1.56, "C9–C10": 1.54, "C10–H11": 1.15, "C9–C13": 1.53, "C9–O17": 1.45}, "bader_charge_e": -0.94, "bader_charges_e": {"C1": -0.25, "C4": -0.1, "C5": 0.02, "C9": 0.49, "C10": -0.25, "C13": 0.02, "O17": -0.97}, "work_function_eV": {"clean": 5.2, "with_it": 4.32}, "d_band_centre_of_the_bonded_atoms_when_clean_eV": -1.38, "largest_move_of_a_slab_atom_Å": 0.15, "wavenumbers_cm-1": "106 111 147 184 214 225 236 292 307 327 360 400 427 479 539 543 563 601 696 704 822 881 905 954 970 975 1007 1025 1091 1116 1162 1201 1243 1332 1341 1348 1355 1421 1426 1433 1438 2404 2678 2903 2942 2960 2977 3002 3011 3028 3044", "poses_and_their_eV_above_it_on_the_structures_mesh": [["C to 2 Ru (×2); C to 1 Ru; H to 1 Ru; O to 2 Ru", 0.0], ["C to 3 Ru; C to 1 Ru (×2); O to 2 Ru", 0.06], ["C to 1 Ru (×3); O to 2 Ru", 0.1], ["C to 2 Ru; C to 1 Ru (×2); O to 1 Ru", 0.34], ["C to 2 Ru; C to 1 Ru (×2); O to 2 Ru", 0.47]], "structure_Å": "C1 0.00 0.00 1.93; H2 0.96 -0.06 2.44; H3 -0.57 -0.97 1.96; C4 -0.79 1.20 2.13; C5 -0.14 2.26 3.00; H6 -0.29 2.04 4.08; H7 -0.55 3.27 2.81; H8 0.94 2.31 2.82; C9 -2.35 1.15 2.25; C10 -2.94 2.45 1.68; H11 -4.07 2.40 1.92; H12 -2.61 3.33 2.25; C13 -2.78 0.90 3.70; H14 -2.30 0.00 4.10; H15 -2.54 1.75 4.35; H16 -3.87 0.75 3.72; O17 -2.87 0.03 1.50; Ru(s) 0.10 1.30 0.14; Ru(s) 0.14 -1.45 0.03; Ru(s) -2.14 2.67 -0.28; Ru(s) -4.75 2.66 0.06; Ru(s) -2.14 -0.08 -0.36; Ru(s) -4.71 -0.10 0.14"}, "run_times": ["a search for a fragment's poses with the learned potential PET-MAD (73 atoms): 614 s on 16 vCPUs (AMD EPYC).", "relaxations with a learned potential, and not DFT (73 atoms): 27 s on one shared H100.", "rev-vdW-DF2 relaxation of a slab, 6 runs (56 to 73 atoms): 27 to 175 s each on 16 vCPUs (AMD EPYC, Intel Xeon).", "rev-vdW-DF2 single point on a slab, with a search for lower electronic states, 4 runs (56 to 73 atoms): 19 to 749 s each on 16 vCPUs (AMD EPYC, Intel Xeon).", "r²SCAN+rVV10 single point on a slab, with a search for lower electronic states, 2 runs (56 to 73 atoms): 107 to 175 s each on 16 vCPUs (AMD EPYC).", "optB88-vdW single point on a slab, with a search for lower electronic states, 2 runs (56 to 73 atoms): 60 to 68 s each on 16 vCPUs (Intel Xeon).", "RPBE single point on a slab, with a search for lower electronic states, 2 runs (56 to 73 atoms): 29 to 48 s each on 16 vCPUs (AMD EPYC, Intel Xeon).", "rev-vdW-DF2 force constants of an adsorbate by finite differences in the DFT code, 3 runs (73 atoms): 367 to 972 s each on 16 vCPUs (AMD EPYC, Intel Xeon)."]}